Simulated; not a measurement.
{"film": "organosilicate glass (SiCOH) with one methyl group to three Si", "guest": "Ta", "charge": "+1", "method": "Plane-wave PAW DFT in our DFT code, at Γ, in fixed periodic cells with one added atom of the guest. Many starts were proposed by a learned potential, and r²SCAN found every structure here, with a cutoff of 330 eV, coarse grids and a held total spin. Energies are single points at those structures, with a free spin and the program's search for lower electronic states, in r²SCAN, r²SCAN+rVV10 and PBEsol at 570 eV, and in HSE06 and DD-PBE0 at 510 eV. (The cutoffs are smooth, and the program's warnings quote their upper ends, 10% higher.) Another method may prefer another site, spin or path than r²SCAN's. DD-PBE0 is PBE0 with 1/ε∞ of exact exchange, here 0.48. A full shell with a wide gap was tested for a magnetic state only in r²SCAN. There is no spin–orbit coupling, and no thermal or zero-point term. A cell's highest filled and lowest empty Kohn–Sham levels are given where they lie at the guest, shifted for its images, which can put them outside the gap.", "cells": "The film is modelled by 5 periodic cells, with no surface, which were chosen from 12 for a low energy and a wide gap. Each was built from chosen groups, with no dangling bond, by Wooten, Winer and Weaire's bond switching on our own rough springs, at a chosen 1.72 g/cm³, so its chemistry is assumed, and a deposited film has more defects. The learned potential PET-MAD-S 1.6 then relaxed each, with or without a brief anneal, and kept whichever of 60 or more local disturbances lowered it, and r²SCAN+rVV10 relaxed it to zero stress. This record uses 3 of them.", "check_against_measurements": "This film and charge haven't been checked. In the method's main check, which it missed, singly charged ions' barriers in SiO₂ and As₂Se₃ were about a quarter too low. Six looser comparisons were from 56% too low to 31% too high, and four disputed or doubtful measurements were missed by factors of 2 to 9.", "known_errors": "Cells' barriers scatter by a median 21% of their mean. A missed chain leaves a barrier too high, and a missed site too low. Searched twice as hard from another seed, 11 barriers under 2.8 eV moved by a mean of 7% (37% at worst). Higher ones are usually too high: 11 moved by a mean of 12% (39% at worst), mostly downwards. The RPA, at r²SCAN's structures, differed from 113 full shells' barriers by a mean of 4%, and VASP's r²SCAN from 14 barriers by 1%. In cells four times as large, 9 barriers at charge +1 moved by a mean of 1.4%, and 3 other saddles weren't found again. Real films have rarer and deeper traps, and other defects, than a few small cells do.", "film_alone": {"atoms_in_a_cell": {"Si": 30, "C": 10, "O": 55, "H": 30}, "density_g_per_cm3": 1.79, "r²SCAN_permittivity_at_Γ_as_a_median_of_three_cells": {"static": 3.27, "optical": 2.07}, "gap_at_Γ_eV": {"r²SCAN": 6.36, "r²SCAN+rVV10": 6.22, "PBEsol": 5.68, "HSE06": 7.25, "DD-PBE0": 10.12}}, "definitions": "A cell's barrier is the highest top on the lowest chain of hops found that takes the guest from its lowest site to a site at least 10 Å away, and counts from the lowest site. The search, in r²SCAN, pulled the guest from the low sites in many directions, ran elastic bands between some of them, converged the saddles that mattered, and relaxed to both sides of each. The other methods were run only at the first site and r²SCAN's one or two highest tops, so they can miss their own highest. It's that atom's own barrier, with no field and no other defect. The charge is the whole cell's, and the barrier has no correction for its images. The film's strain energy is that of its atoms as they stand, with the guest taken away, over the untouched film. Its lasting change compares the last site with the first, each emptied and relaxed. Two of the film's atoms count as bonded up to 0.33 Å over their covalent radii's sum, unless both are Si, Ge, B or P and they share two or more N, O or C neighbours. A bond is listed as broken or made only if their distance also changes by over 0.5 Å, and a metal's contacts with metals, Si or Ge aren't listed.", "this_charge's_mean_energy_over_the_stablest_at_mid-gap_eV": {"r²SCAN": 0.0, "HSE06": 0.0}, "mean_barrier_eV": {"r²SCAN": 4.17, "r²SCAN+rVV10": 4.15, "PBEsol": 4.08, "HSE06": 4.23, "DD-PBE0": 4.25}, "methods_spread_percent_of_r²SCAN's": 4, "methods_agree_on_the_cells'_order": false, "rates": {"about": "log₁₀ of the rate a second of such a move, from each method's mean barrier, with an assumed prefactor of 10¹³ a second, no field, and the film and the charge unchanged. An error of 0.2 eV is 1.5 powers of ten at 400 °C.", "100 °C": {"r²SCAN": -43.3, "r²SCAN+rVV10": -43.1, "PBEsol": -42.1, "HSE06": -44.1, "DD-PBE0": -44.4, "r²SCAN's_slowest_and_fastest_cells": [-56.1, -36.3]}, "400 °C": {"r²SCAN": -18.2, "r²SCAN+rVV10": -18.1, "PBEsol": -17.5, "HSE06": -18.7, "DD-PBE0": -18.8, "r²SCAN's_slowest_and_fastest_cells": [-25.3, -14.3]}}, "by_cell": {"cell 1": {"search": "478 pulls (181 of them drawing together atoms of the film that had lost a bond) and 11 bands met 373 sites and 22 converged saddles, in 28,824 force calls, of which the last 7,999 gained little or nothing.", "barrier_eV": {"r²SCAN": 3.73, "r²SCAN+rVV10": 3.75, "PBEsol": 3.82, "HSE06": 3.72, "DD-PBE0": 3.65}, "r²SCAN": {"lowest_site": {"film's_bonds_changed": {"broken": {"Si–O": 2}}, "neighbours_Å": "O 1.85, O 1.87, O 2.22, O 2.40, Si 2.43", "guest's_Bader_charge_e": 2.02, "cell's_moment_μB": 0, "highest_filled_level": {"over_the_film's_valence_edge_eV": 2.21, "share_on_the_guest": 0.43}, "lowest_empty_level": {"over_the_film's_valence_edge_eV": 3.81, "share_on_the_guest": 0.58}, "film's_strain_energy_eV": 10.54, "atoms_within_3.6_Å_of_the_guest_xyz": "O -1.35 1.25 0.14; O 1.34 1.05 -0.77; O 1.41 -0.91 1.46; O 1.42 -1.77 -0.76; Si -1.22 -1.25 -1.68; Si 2.15 -2.16 0.64; Si -1.90 2.68 -0.49; Si 2.12 1.66 -2.06; Si 1.99 0.00 2.75; O -0.30 -2.29 -2.60"}, "highest_top": {"distance_from_the_lowest_site_Å": 2.7, "film's_bonds_changed_since_then": {"made": {"Si–O": 1}}, "neighbours_Å": "O 1.84, H 1.89, H 2.47, H 2.59, Si 2.75", "guest's_Bader_charge_e": 1.44, "cell's_moment_μB": 0.0, "guest's_Hirshfeld_moment_μB": 0.02, "highest_filled_level": {"over_the_film's_valence_edge_eV": 1.25, "share_on_the_guest": 0.63}, "lowest_empty_level": {"over_the_film's_valence_edge_eV": 2.79, "share_on_the_guest": 0.64}, "film's_strain_energy_eV": 6.65, "atoms_within_3.6_Å_of_the_guest_xyz": "O 0.22 1.81 -0.24; H -1.56 -0.32 -1.02; H -2.27 0.90 0.34; C -2.47 0.06 -0.34; H -0.53 -1.77 1.82; Si 1.65 0.34 -2.17; H -1.01 -2.63 0.27; H 0.73 -2.64 0.84; C -0.33 -2.61 1.13; H -2.97 0.54 -1.19; Si 0.10 3.36 -0.96; H 0.14 0.92 3.40"}, "hops": [{"top_eV": 3.73, "top_is": "the highest point of a pull or a band, as no saddle converged", "neighbours_at_the_top_Å": "O 1.84, H 1.89, H 2.47, H 2.59, Si 2.75", "next_site_eV": 2.46, "neighbours_there_Å": "H 1.68, O 1.81, C 2.19", "guest_moves_Å": 2.7, "film's_largest_move_Å": 2.3, "lesser_sites_passed": 1}, {"top_eV": 3.22, "neighbours_at_the_top_Å": "H 1.69, O 1.93, C 2.08", "next_site_eV": 1.97, "neighbours_there_Å": "H 1.71, H 1.73, C 1.87, H 2.02, O 2.22, O 2.64", "guest_moves_Å": 1.0, "film's_largest_move_Å": 1.6, "lesser_sites_passed": 1}, {"top_eV": 3.46, "neighbours_at_the_top_Å": "H 1.83, H 1.86, C 1.90, H 1.98, O 2.19, O 2.51", "next_site_eV": 1.17, "neighbours_there_Å": "H 1.72, H 1.73, C 1.90, O 2.21, O 2.27, O 2.47", "guest_moves_Å": 3.8, "film's_largest_move_Å": 3.4, "lesser_sites_passed": 5}, {"top_eV": 2.46, "top_is": "the highest point of a pull or a band, as no saddle converged", "neighbours_at_the_top_Å": "H 1.74, O 2.24, C 2.25, O 2.29, O 2.41, O 2.90", "next_site_eV": 1.13, "neighbours_there_Å": "H 1.75, O 1.83, O 2.18, C 2.21, O 2.44, Si 2.62", "guest_moves_Å": 1.1, "film's_largest_move_Å": 2.2, "lesser_sites_passed": 1}, {"top_eV": 3.43, "top_is": "the highest point of a pull or a band, as no saddle converged", "neighbours_at_the_top_Å": "H 1.76, O 1.99, O 2.09, O 2.10", "next_site_eV": 1.22, "neighbours_there_Å": "H 1.73, O 1.89, O 2.08, C 2.28, O 2.32, Si 2.49", "guest_moves_Å": 1.4, "film's_largest_move_Å": 3.4, "lesser_sites_passed": 1}, {"top_eV": 3.31, "neighbours_at_the_top_Å": "H 1.77, C 2.12, O 2.14, O 2.21, O 2.48, O 2.57", "next_site_eV": 1.14, "neighbours_there_Å": "H 1.73, O 1.84, C 2.10, O 2.12, O 2.24, Si 2.45", "guest_moves_Å": 2.5, "film's_largest_move_Å": 1.9, "lesser_sites_passed": 2}], "film's_bonds_changed_at_the_end": {"broken": {"Si–O": 1, "C–H": 1}, "made": {"Si–O": 2}}, "lasting_change_in_the_film_eV": 2.86}}, "cell 2": {"search": "525 pulls (193 of them drawing together atoms of the film that had lost a bond) and 27 bands met 361 sites and 37 converged saddles, in 31,917 force calls, of which the last 985 gained little or nothing.", "barrier_eV": {"r²SCAN": 3.65, "r²SCAN+rVV10": 3.6, "PBEsol": 3.36, "HSE06": 3.73, "DD-PBE0": 3.76}, "r²SCAN": {"lowest_site": {"film's_bonds_changed": {"broken": {"Si–O": 2, "C–H": 1}, "made": {"Si–C": 1}}, "neighbours_Å": "H 1.72, O 1.86, O 1.91, O 2.15, O 2.43, Si 2.47", "guest's_Bader_charge_e": 2.24, "cell's_moment_μB": 0, "highest_filled_level": {"over_the_film's_valence_edge_eV": 0.46, "share_on_the_guest": 0.33}, "lowest_empty_level": {"over_the_film's_valence_edge_eV": 4.13, "share_on_the_guest": 0.48}, "film's_strain_energy_eV": 12.27, "atoms_within_3.6_Å_of_the_guest_xyz": "H -1.49 0.46 0.73; O 0.71 -0.85 1.49; O 0.21 1.49 -1.18; O 0.14 -1.69 -1.33; O 0.50 2.05 1.21; Si -1.55 -1.71 -0.88; Si 0.44 2.83 -0.28; Si 1.43 -0.39 2.91; H 3.22 -0.25 -0.63; O -2.50 -1.44 -2.14"}, "highest_top": {"distance_from_the_lowest_site_Å": 2.2, "film's_bonds_changed_since_then": {"made": {"Si–O": 1}}, "neighbours_Å": "H 1.67, O 1.84, O 2.23, O 2.35, H 2.45, Si 2.72, O 2.77, O 2.79", "guest's_Bader_charge_e": 1.86, "cell's_moment_μB": 0, "highest_filled_level": {"over_the_film's_valence_edge_eV": 1.99, "share_on_the_guest": 0.48}, "lowest_empty_level": {"over_the_film's_valence_edge_eV": 3.68, "share_on_the_guest": 0.58}, "film's_strain_energy_eV": 10.24, "atoms_within_3.6_Å_of_the_guest_xyz": "H -0.73 0.18 1.49; O -0.95 1.54 -0.30; O 1.64 0.74 1.31; O -0.10 -1.70 -1.61; H 2.29 -0.84 -0.29; Si -2.14 -1.58 0.54; O -2.55 -0.67 -0.85; O 0.24 0.49 -2.74; Si 1.04 -0.93 -2.55; C 2.45 -1.06 -1.36; O -1.22 -1.98 1.96; Si -1.74 2.66 0.63; Si 2.62 2.05 0.80; Si 1.70 0.32 2.98; O -1.73 2.11 2.13; O 0.63 -0.79 3.34; O 3.03 1.65 -0.69; O -1.79 -3.06 -0.23"}, "hops": [{"top_eV": 3.65, "top_is": "the highest point of a pull or a band, as no saddle converged", "neighbours_at_the_top_Å": "H 1.67, O 1.84, O 2.23, O 2.35, H 2.45, Si 2.72, O 2.77, O 2.79", "next_site_eV": 0.19, "neighbours_there_Å": "H 1.74, O 1.85, O 1.94, O 2.17, O 2.36, O 2.58", "guest_moves_Å": 1.6, "film's_largest_move_Å": 3.6, "lesser_sites_passed": 3}, {"top_eV": 3.14, "top_is": "the highest point of a pull or a band, as no saddle converged", "neighbours_at_the_top_Å": "H 1.78, O 1.88, O 2.15, O 2.42, O 2.42, O 2.58", "next_site_eV": 0.52, "neighbours_there_Å": "H 1.74, O 1.83, O 1.90, O 2.31, O 2.48, Si 2.53", "guest_moves_Å": 2.8, "film's_largest_move_Å": 2.4, "lesser_sites_passed": 3}, {"top_eV": 3.07, "neighbours_at_the_top_Å": "H 1.77, O 1.83, O 2.19, O 2.25, O 2.31", "next_site_eV": 0.6, "neighbours_there_Å": "H 1.74, O 1.84, C 2.20, O 2.25, O 2.33, Si 2.64", "guest_moves_Å": 2.8, "film's_largest_move_Å": 1.8, "lesser_sites_passed": 2}, {"top_eV": 2.64, "neighbours_at_the_top_Å": "H 1.77, H 1.99, O 2.12, C 2.18, O 2.18", "next_site_eV": 1.18, "neighbours_there_Å": "H 1.73, H 1.74, C 2.12, C 2.18, O 2.22, O 2.25", "guest_moves_Å": 3.0, "film's_largest_move_Å": 2.9, "lesser_sites_passed": 4}, {"top_eV": 2.83, "neighbours_at_the_top_Å": "H 1.76, C 2.10, O 2.15, O 2.23, C 2.68", "next_site_eV": 1.51, "neighbours_there_Å": "H 1.73, H 1.74, C 2.06, C 2.06, H 2.25, H 2.35", "guest_moves_Å": 2.8, "film's_largest_move_Å": 2.5, "lesser_sites_passed": 2}, {"top_eV": 2.53, "neighbours_at_the_top_Å": "H 1.69, H 1.73, C 2.05, C 2.10, O 2.89", "next_site_eV": 2.31, "neighbours_there_Å": "H 1.70, H 1.72, C 2.08, C 2.10, O 2.41", "guest_moves_Å": 2.3, "film's_largest_move_Å": 2.9, "lesser_sites_passed": 1}], "film's_bonds_changed_at_the_end": {"broken": {"Si–C": 1, "C–H": 2}, "made": {"Si–O": 2, "C–H": 1}}, "lasting_change_in_the_film_eV": 2.71}}, "cell 3": {"search": "1264 pulls (557 of them drawing together atoms of the film that had lost a bond) and 40 bands met 954 sites and 60 converged saddles, in 88,171 force calls, of which the last 13,587 gained little or nothing. It had gone on from a lower site that was found after it first ended.", "barrier_eV": {"r²SCAN": 5.12, "r²SCAN+rVV10": 5.09, "PBEsol": 5.06, "HSE06": 5.23, "DD-PBE0": 5.34}, "r²SCAN": {"lowest_site": {"film's_bonds_changed": {"broken": {"Si–O": 3, "C–H": 1}, "made": {"Si–C": 1, "Si–H": 1}}, "neighbours_Å": "O 1.84, O 1.86, O 1.90, O 2.06", "guest's_Bader_charge_e": 2.62, "cell's_moment_μB": 0, "highest_filled_level": {"over_the_film's_valence_edge_eV": 0.24, "share_on_the_guest": 0.23}, "lowest_empty_level": {"over_the_film's_valence_edge_eV": 3.53, "share_on_the_guest": 0.55}, "film's_strain_energy_eV": 14.46, "atoms_within_3.6_Å_of_the_guest_xyz": "O 1.73 -0.51 0.39; O -0.71 -1.48 -0.88; O -1.02 0.48 1.52; O 0.44 2.01 -0.20; Si 0.40 1.63 -1.92; Si 2.48 -1.95 0.02; Si -1.00 0.25 3.17; H -3.22 0.22 0.88; H 0.78 -1.41 2.93; O 1.37 -3.04 0.41; Si -0.97 -2.50 -2.14; H 1.80 1.69 -2.41; Si 0.94 3.27 0.82; H -3.33 0.99 -0.71"}, "highest_top": {"distance_from_the_lowest_site_Å": 6.0, "film's_bonds_changed_since_then": {"broken": {"Si–C": 1, "Si–H": 1, "C–H": 1}, "made": {"Si–O": 3}}, "neighbours_Å": "H 1.73, H 1.76, C 1.84, H 1.99, H 2.12, H 2.23, O 2.93", "guest's_Bader_charge_e": 2.09, "cell's_moment_μB": 0, "highest_filled_level": {"over_the_film's_valence_edge_eV": 0.09, "share_on_the_guest": 0.21}, "lowest_empty_level": {"over_the_film's_valence_edge_eV": 3.1, "share_on_the_guest": 0.55}, "film's_strain_energy_eV": 12.46, "atoms_within_3.6_Å_of_the_guest_xyz": "H -0.14 -0.81 -1.52; H 0.10 -0.83 1.55; C 1.71 0.65 -0.23; H 1.83 0.08 0.77; H -0.15 2.06 -0.49; H -1.15 0.97 -1.64; C -1.16 1.77 -0.87; H -1.95 1.63 -0.13; H 2.65 1.07 -0.54; O -2.44 -1.52 0.57; O 1.83 -2.12 -1.32; O 0.17 -3.58 0.27"}, "hops": [{"top_eV": 4.75, "top_is": "the highest point of a pull or a band, as no saddle converged", "neighbours_at_the_top_Å": "O 1.84, O 1.91, O 2.29, H 2.35, H 2.44, Si 2.70", "next_site_eV": 0.39, "neighbours_there_Å": "H 1.73, O 1.83, O 1.87, C 2.12, O 2.26", "guest_moves_Å": 1.7, "film's_largest_move_Å": 3.4}, {"top_eV": 3.79, "top_is": "the highest point of a pull or a band, as no saddle converged", "neighbours_at_the_top_Å": "H 1.69, O 1.76, O 2.00, C 2.07, O 2.83", "next_site_eV": 1.03, "neighbours_there_Å": "H 1.73, O 1.80, O 1.86, C 2.17, H 2.48, O 2.63", "guest_moves_Å": 2.2, "film's_largest_move_Å": 3.8}, {"top_eV": 3.63, "neighbours_at_the_top_Å": "H 1.78, H 1.78, O 1.81, H 2.11, O 2.13, H 2.47", "next_site_eV": 0.93, "neighbours_there_Å": "H 1.76, O 1.82, O 1.84, H 2.35, H 2.42, Si 2.58", "guest_moves_Å": 1.2, "film's_largest_move_Å": 2.7, "lesser_sites_passed": 2}, {"top_eV": 3.8, "neighbours_at_the_top_Å": "H 1.71, O 1.81, H 2.15, H 2.37, O 2.65, O 2.66", "next_site_eV": 1.02, "neighbours_there_Å": "H 1.74, H 1.76, O 1.83, C 2.08, O 2.29", "guest_moves_Å": 1.1, "film's_largest_move_Å": 3.0, "lesser_sites_passed": 3}, {"top_eV": 4.38, "top_is": "the highest point of a pull or a band, as no saddle converged", "neighbours_at_the_top_Å": "H 1.72, H 1.74, O 1.85, O 2.01, C 2.13", "next_site_eV": 1.09, "neighbours_there_Å": "H 1.72, H 1.75, O 1.80, C 2.06, H 2.31, H 2.54", "guest_moves_Å": 2.7, "film's_largest_move_Å": 3.8, "lesser_sites_passed": 8}, {"top_eV": 5.12, "neighbours_at_the_top_Å": "H 1.73, H 1.76, C 1.84, H 1.99, H 2.12, H 2.23, O 2.93", "next_site_eV": 3.79, "neighbours_there_Å": "H 1.73, H 1.74, C 1.85, H 2.00, O 2.23, O 2.24, O 2.52", "guest_moves_Å": 6.5, "film's_largest_move_Å": 7.5, "lesser_sites_passed": 5}], "film's_bonds_changed_at_the_end": {"broken": {"Si–C": 1, "Si–H": 1, "C–H": 1}, "made": {"Si–O": 3}}, "lasting_change_in_the_film_eV": -4.54}}}, "doubts": ["Some of these results are doubtful; see the notes after them."], "notes_on_the_results": {"doubts": ["At the highest top in cell 1, the state in HSE06 and DD-PBE0 has a moment of about 2 μB, but the structure was found with 0.", "The highest top in cell 1 is the highest point of a pull or a band, as no saddle converged, so it's rough.", "In cell 1 the guest leaves the film damaged, so a lower way probably exists, which may be a collective one.", "The highest top in cell 2 is the highest point of a pull or a band, as no saddle converged, so it's rough.", "In cell 2 the guest leaves the film damaged, so a lower way probably exists, which may be a collective one.", "The search in cell 2 was still finding lower chains or sites near its end."]}, "run_times": ["further relaxations at one charge, in r²SCAN at the searches' cutoff, in our DFT code, 3 runs (126 atoms): 140 to 148 s each on one H100.", "a stretch of the search for hops, in r²SCAN at the searches' cutoff, in our DFT code, 10 runs (126 atoms): 385 to 4,231 s each on one H100.", "searches for saddles and their ends with a learned potential, and not DFT, 8 runs (126 atoms): 451 to 1,083 s each on one shared H100.", "single points in r²SCAN, with the search for lower states, in our DFT code, 13 runs (125 to 126 atoms): 52 to 1,284 s each on 8 vCPUs (AMD EPYC 9755).", "single points in r²SCAN, then r²SCAN+rVV10, then PBEsol, with the search for lower states, in our DFT code, 6 runs (126 atoms): 327 to 729 s each on 8 vCPUs (AMD EPYC 9755).", "single points in HSE06, then DD-PBE0, with the search for lower states, in our DFT code, 6 runs (126 atoms): 42 to 82 s each on one H100.", "relaxations of the film with the guest taken out, in r²SCAN at the searches' cutoff, in our DFT code, 4 runs (125 atoms): 369 to 1,072 s each on 4 vCPUs (AMD EPYC 9755)."]}